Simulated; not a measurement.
{"formula": "MnTcO4Cl", "space_group": "C2/m", "property": "magnetic ground state among collinear orders", "method": {"name": "r²SCAN+U (U = 1.7 eV on Mn)", "program": "dft", "known_error": "On oxides and halides with a U in our tests, it told rightly whether a magnet has a net moment or is an antiferromagnet in 158 of 184, missed measured ordered moments by 0.3 μB on average, and gave an order to 10 of 11 that really have none. Its competing phases and elements may have used any of our builds. Put on one zero, their energies agreed within 0.13 meV per atom in nine of ten, but about one magnetic run in fifty ended in another state."}, "notes": ["The moments are spins alone, and a site's is that within a sphere whose radius is about 0.4 of its atom's shortest bond.", "In our tests on oxides of divalent Mn or Ni, the gap in r²SCAN with a U was mostly too narrow, by up to 1.8 eV."], "caution": "Some of these results are doubtful; see the notes after them.", "structure": {"cell": {"a": 9.04, "b": 7.058, "c": 9.41, "beta": 120.01}, "sites": [["Mn", "4i", 0.1633, 0, 0.2033], ["Tc", "4i", 0.3623, 0, 0.6657], ["O", "4i", 0.2105, 0, 0.4607], ["O", "4i", 0.4389, 0, 0.3163], ["O", "8j", 0.1631, 0.3025, 0.243], ["Cl", "4i", 0.1482, 0, 0.9361]], "relaxed_in": "r²SCAN+U (U = 1.7 eV on Mn)", "starting_structure": "a calculated one from the Alexandria database"}, "values": {"magnetic_order": "antiferromagnetic", "kind_of_order_is_decided_in_this_method": true, "net_moment_μB_per_formula_unit": 0.0, "site_moments_μB": {"Mn": [4.2, -4.2]}, "list_of_orders": [{"order": "the ground state's order (spins opposed in all of the Mn–Mn pairs at 3.47 Å, half at 5.73 Å and all at 5.85 Å)", "energy_meV_per_magnetic_atom": -10.6}, {"order": "spins opposed in all of the Mn–Mn pairs at 3.47 Å, all at 5.73 Å and none at 5.85 Å", "energy_meV_per_magnetic_atom": -10.5}, {"order": "spins opposed in all of the Mn–Mn pairs at 3.47 Å, all at 5.73 Å and all at 5.85 Å", "energy_meV_per_magnetic_atom": -9.9}, {"order": "spins opposed in all of the Mn–Mn pairs at 3.47 Å, none at 5.73 Å and all at 5.85 Å", "energy_meV_per_magnetic_atom": -9.4}, {"order": "parallel spins", "energy_meV_per_magnetic_atom": 0}]}, "ground_state": {"method": "r²SCAN+U", "program": "dft", "energy_above_hull_meV_per_atom": 9}, "notes_on_the_results": {"notes": ["By their coarse meshes of k-points, the list's energies can be several meV off.", "Spins are opposed in all of the Mn–Mn pairs at 3.47 Å. The spins form (111) layers 1.0 to 2.8 Å apart, two up and two down.", "This is the lowest state found from 12 collinear starts. The list's distances and energies, per Mn, are from rougher runs with fewer k-points, on the structure relaxed from parallel spins. With the full k-points, and relaxed only where that promised a gain, this state lies 10.6 meV per Mn below parallel spins. Relaxing this order promised next to no gain, so its structure is the one to which the parallel start relaxed. The list leaves out further states, from −8.4 up."]}}